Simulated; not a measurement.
{"formula": "Ti2RhIrAs2", "space_group": "Pm", "property": "orbital make-up of the electronic states", "method": {"name": "r²SCAN, with Löwdin's projections of the states", "program": "our DFT code", "known_error": "In our tests on 61 crystals, our DFT code and VASP agreed within 0.05 eV on a centre and 1 point on a share nine times in ten, but another choice of orbitals often changes a share by 10 to 60% of itself, and typically moves a centre by 0.1 eV, or by 0.3 for an early metal's d and 0.7 for a metal's p."}, "notes": ["Our DFT code projects the states on free atoms' orbitals, made orthogonal by Löwdin's method, and our own script averages over energy, so counts and shares are approximate.", "A shell's centre is the mean energy of the middle 80% of its filled states, over all its element's atoms, and its marks are the means around their 10% and 90% points. Its count includes its share of the bonds, so a formally empty shell has one too.", "Energies are from the valence-band top, and states are counted down to −12 eV, or −17 for Ti 3d, As 4s and As 4p. A shell may have gaps between its marks, so its centre is a mean and needn't be a level. Weight in a distant band can pull a mark far out, and the centre too.", "The shares of the highest filled and the lowest empty state are means over any states that are degenerate with them. Those within 0.3 eV can differ, since a flatter band nearby can outweigh that state.", "The rest of the states lies in shells that aren't named, such as most elements' outer s, or in no orbital, as between the atoms. Most metals' empty p shells aren't projected on, so their neighbours' counts and shares take in part of that weight.", "These states are calculated without spin–orbit coupling, which would split Ir 5d.", "The remaining notes are on the crystal's structure and ground state.", "The gap in r²SCAN is typically 20 to 30% too narrow, by our tests."], "values": {"filled_shells": {"Ti 3d": {"electrons_per_atom": 2.8, "centre_eV": -1.93, "lower_mark_eV": -5.2, "upper_mark_eV": -0.4}, "Rh 4d": {"electrons_per_atom": 8.3, "centre_eV": -3.08, "lower_mark_eV": -5.0, "upper_mark_eV": -1.4}, "Ir 5d": {"electrons_per_atom": 8.0, "centre_eV": -3.24, "lower_mark_eV": -5.2, "upper_mark_eV": -1.4}, "As 4s": {"electrons_per_atom": 1.6, "centre_eV": -11.78, "lower_mark_eV": -12.3, "upper_mark_eV": -7.4}, "As 4p": {"electrons_per_atom": 3.8, "centre_eV": -3.91, "lower_mark_eV": -5.9, "upper_mark_eV": -0.8}}, "shares_within_0.3_eV_of_the_valence_band_top_percent": {"Ti 3d": 76, "As 4p": 13, "Ir 5d": 3, "Rh 4d": 3, "the rest": 6}, "shares_within_0.3_eV_of_the_conduction_band_bottom_percent": {"Ti 3d": 85, "As 4p": 7, "Rh 4d": 3, "As 4s": 2, "Ir 5d": 1, "the rest": 3}, "shares_of_the_highest_filled_state_percent": {"Ti 3d": 87, "As 4p": 7, "the rest": 6}, "shares_of_the_lowest_empty_state_percent": {"Ti 3d": 98, "the rest": 2}}, "structure": {"cell": {"a": 7.2, "b": 4.158, "c": 13.784, "beta": 100.03}, "sites": [["Ti", "1a", 0, 0, 0], ["Ti", "1a", 0.2481, 0, 0.7498], ["Ti", "1a", 0.4985, 0, 0.5006], ["Ti", "1a", 0.7496, 0, 0.2486], ["Ti", "1b", 0.0017, 0.5, 0.5008], ["Ti", "1b", 0.2491, 0.5, 0.2484], ["Ti", "1b", 0.4999, 0.5, 0.0008], ["Ti", "1b", 0.7517, 0.5, 0.751], ["Rh", "1a", 0.187, 0, 0.5628], ["Rh", "1a", 0.6875, 0, 0.0615], ["Rh", "1a", 0.9373, 0, 0.8132], ["Rh", "1b", 0.1865, 0.5, 0.0616], ["Ir", "1a", 0.4375, 0, 0.3124], ["Ir", "1b", 0.4377, 0.5, 0.813], ["Ir", "1b", 0.688, 0.5, 0.5627], ["Ir", "1b", 0.9373, 0.5, 0.3127], ["As", "1a", 0.1251, 0, 0.3755], ["As", "1a", 0.3745, 0, 0.1239], ["As", "1a", 0.6256, 0, 0.8752], ["As", "1a", 0.8759, 0, 0.6259], ["As", "1b", 0.1239, 0.5, 0.875], ["As", "1b", 0.374, 0.5, 0.625], ["As", "1b", 0.6247, 0.5, 0.375], ["As", "1b", 0.8744, 0.5, 0.1241]], "relaxed_in": "r²SCAN", "starting_structure": "a calculated one from the Open Quantum Materials Database"}, "ground_state": {"method": "r²SCAN", "program": "our DFT code", "energy_above_hull_meV_per_atom": 0, "magnetic_order": "none"}, "run_times": {"this_property": ["Our DFT code, r²SCAN single point with density of states (24 atoms, 72 k-points, 416-point k-mesh for the density of states): 2.8 min on 16 vCPUs (AMD EPYC)."]}}